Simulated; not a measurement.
{"formula": "LaIr4B4", "space_group": "P4_2/n", "property": "core-level shift in X-ray photoemission", "of": {"line": "B 1s", "reference": "ZrB₂, in space group 191"}, "method": {"name": "r²SCAN without spin–orbit coupling, with a core electron lifted to the Fermi level on one atom in a supercell of 36 atoms, and the valence electrons relaxed (ΔSCF). Our own script subtracts the reference crystal's result", "program": "VASP 6.6.1", "known_error": "In our tests on 43 lines of metals it missed the measured shifts by 0.3 eV on average, and Pd's and Pt's in intermetallics were about 0.6 too high."}, "notes": ["A positive shift is a higher binding energy than the reference's. The initial-state part is from the level's depth in the ground state, and the screening part is positive where the hole is screened less well than in the reference. Satellites, vibrations and surfaces are left out.", "The level's depth is from the crystal's own cell, and the screening part from two runs of the supercell with the same settings, with the hole and without. There the hole's atom is a species of its own, and the others may have softer PAW files.", "The reference was calculated at its measured structure.", "The remaining notes are on the crystal's structure and ground state.", "A real form can lie above another if it is made at high pressure or temperature. DFT can also misrank two forms, as r²SCAN puts rutile above anatase, and hcp Co above bcc."], "caution": "The crystal's structure or ground state is in some doubt; see the notes after the results.", "structure": {"origin_choice": 2, "cell": {"a": 7.717, "c": 3.96}, "sites": [["La", "2a", 0.25, 0.25, 0.25], ["Ir", "8g", 0.0909, 0.6408, 0.1438], ["B", "8g", 0.0296, 0.9082, 0.1445]], "relaxed_in": "r²SCAN", "starting_structure": "a measured one from the Crystallography Open Database"}, "values": {"binding_energy_from_the_fermi_level_eV": 188.52, "binding_energy_shift_eV": 0.62, "initial_state_part_eV": 0.76, "screening_part_eV": -0.14, "counted_from": "the Fermi level", "reference_counted_from": "the Fermi level"}, "ground_state": {"method": "r²SCAN", "program": "our DFT code", "energy_above_hull_meV_per_atom": 10, "magnetic_order": "none"}, "notes_on_the_results": {"notes": ["The remaining notes are on the crystal's structure and ground state.", "The crystal lies 10 meV per atom above another structure of this formula, one from our own calculations in space group P-1."]}, "run_times": {"this_property": ["VASP, r²SCAN ground state with its core levels, 2 runs: 29 s (3 atoms, 8,379 k-points) and 8.0 min (18 atoms, 400 k-points) on 16 vCPUs (AMD EPYC).", "VASP, r²SCAN ΔSCF core-level binding energy from a ground state and a core-hole run, 2 runs: 8.2 min (36 atoms, 45 k-points) and 12 min (81 atoms, 48 k-points) on 16 vCPUs (AMD EPYC).", "Together these used 7.8 vCPU-hours.", "Its runs, timed or not, include those on its reference."]}}